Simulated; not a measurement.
{"formula": "MgCdSe2", "space_group": "P-4m2", "property": "doping limits", "method": {"name": "r²SCAN+rVV10 supercells of the charged native defects, at one k-point, corrected for their size, and set against HSE06's band edges", "program": "VASP 6.6.1, with our DFT code for the band edges and the permittivity, and pydefect 0.10.1 for the correction", "known_error": "Where two crystals' limits differed by 0.75 eV or more, the one with the lower value had reached the higher measured carrier density in 26 of 26 p-type pairs, mostly against three oxides, and 36 of 47 n-type ones, and in wide gaps the limits can be too hopeful by 0.7 eV or more."}, "notes": ["A limit is the Fermi level at which the first of these native defects costs nothing, and says nothing of whether a dopant dissolves or is shallow.", "The remaining notes are on the crystal's structure and ground state.", "The gap in r²SCAN+rVV10 is typically 20 to 30% too narrow, by our tests."], "caution": "Some of these results are doubtful; see the notes after them.", "values": {"host_band_gap_eV": 2.49, "p_type_limit_above_valence_band_eV": 0.12, "n_type_limit_below_conduction_band_eV": -0.49, "growth_for_these_limits": "the best for each doping"}, "structure": {"cell": {"a": 4.259, "c": 5.991}, "sites": [["Mg", "1a", 0, 0, 0], ["Cd", "1c", 0.5, 0.5, 0.5], ["Se", "2g", 0, 0.5, 0.2388]], "relaxed_in": "r²SCAN+rVV10", "starting_structure": "a calculated one, made by putting other elements into a structure from the Materials Project or the Crystallography Open Database and relaxing it with the learned potential PET-OMat"}, "ground_state": {"method": "r²SCAN+rVV10", "program": "our DFT code", "energy_above_hull_meV_per_atom": 14, "magnetic_order": "none"}, "notes_on_the_results": {"notes": ["The limits are from vacancies of Mg, Cd and Se; interstitial Mg, Cd and Se; the antisites Se on Mg, Se on Cd, Mg on Se and Cd on Se. Net charges are in brackets, with any spin. With its electrons paired, each is taken at its usual charges, or, if it has none, at growing charges of both signs, up to one that is too great for it, and beyond 4 only as far as its ions' full charges lead. Unpaired electrons are tried where one of those states has a level for them. A listed state needn't be the defect's stable one anywhere in the gap, and at a high charge may include carriers that the host traps beside it. The supercell has 48 atoms, and its images lie 11.3 Å apart. There, at one k-point, VASP relaxed 57 defect structures with PBEsol, and then, with r²SCAN+rVV10, each defect's best at each charge that it held. A relaxation stops, often at its first step in the second functional, once it is predicted to gain under 4 meV more in the first or 8 meV in the second, and that gain is counted. One that runs out of steps may have up to 50 meV left. The size correction (after Kumagai and Oba) uses a static permittivity of 7.9 to 8.1 by axis.", "Aligned by the mean electrostatic potential, HSE06's valence-band top lies 0.30 eV below r²SCAN+rVV10's, and its conduction-band bottom 0.17 eV above r²SCAN+rVV10's, whose gap is 2.02 eV with the supercell's settings. The chemical potentials are bounded by the crystal's competing phases, calculated in our DFT code with r²SCAN+rVV10 at 0 K. Any lower form of its own formula is ignored. These energies put the crystal 14 meV per atom above its competing phases, which is within the functional's error, so the chemical potentials are those at which those phases coexist.", "p-type limit: 0.12 eV, counted from the valence-band top into the gap. With the Fermi level there, interstitial Mg (2+) costs nothing. This is with chemical potentials, counted from the elements at 0 K, of −2.88 eV for Mg, −1.39 eV for Cd and −0.07 eV for Se, in equilibrium with solid CdSe from the Materials Project, solid MgSe from the Materials Project and solid MgSe₂ from the Materials Project.", "In that growth, with the Fermi level at the valence-band top, the formation energies, in the order in which the donors would pin it, are −0.24 eV for interstitial Mg (2+), 0.00 eV for interstitial Cd (2+), 0.55 eV for Se on Mg (2+), 0.67 eV for Se on Cd (2+), 0.87 eV for the Se vacancy (2+), 2.82 eV for Cd on Se (4+), 2.85 eV for Mg on Se (4+), 2.59 eV for Cd on Se (3+, spin 1/2), 0.90 eV for Se on Mg (+, spin 1/2), 0.96 eV for Se on Cd (+, spin 1/2), 3.10 eV for Mg on Se (3+, spin 1/2), 2.52 eV for Cd on Se (2+), 3.47 eV for Mg on Se (2+), 2.12 eV for interstitial Cd (+, spin 1/2), 4.33 eV for Cd on Se (+, spin 1/2) and 5.04 eV for Mg on Se (+, spin 1/2). Interstitial Mg (2+) has 4 Se at 2.54 Å.", "n-type limit: −0.49 eV, counted from the conduction-band bottom into the gap, and so inside the band. Only with the Fermi level there would the Mg vacancy (2−) cost nothing. In a gap this wide, the error in that edge leaves it open whether n-type doping is hindered. This is with chemical potentials, counted from the elements at 0 K, of −1.49 eV for Mg, 0.00 eV for Cd and −1.45 eV for Se, in equilibrium with elemental Cd, solid CdSe from the Materials Project and solid MgSe from the Materials Project.", "In that growth, with the Fermi level at the conduction-band bottom, the formation energies, in the order in which the acceptors would pin it, are 0.98 eV for the Mg vacancy (2−), 1.11 eV for the Cd vacancy (2−), 2.75 eV for the Se vacancy (2−), 3.18 eV for interstitial Se (2−), 3.54 eV for Se on Mg (2−), 4.11 eV for Cd on Se (2−), 9.05 eV for Mg on Se (4−), 2.27 eV for the Se vacancy (−, spin 1/2), 2.29 eV for the Mg vacancy (−, spin 1/2), 7.35 eV for Mg on Se (3−, spin 1/2), 2.69 eV for the Cd vacancy (−, spin 1/2), 5.65 eV for Mg on Se (2−), 3.37 eV for interstitial Se (−, spin 1/2), 3.90 eV for Se on Mg (−, spin 1/2) and 4.76 eV for Mg on Se (−, spin 1/2). Around the Mg vacancy (2−), its 4 nearest Se (at first 2.57 Å away) move about 0.15 Å inwards.", "HSE06 often falls short in a gap this wide. DD-RSH-CAM, a hybrid whose exact exchange follows the crystal's screening in r²SCAN, puts the band edges 3.2 eV apart, by our DFT code and without spin–orbit coupling. With its edges in place of HSE06's, the same defects would give a p-type limit of 0.50 eV and an n-type limit of −0.16 eV. In our tests on four oxides and nitrides, published n-type limits lay within about 0.2 eV of DD-RSH-CAM's, and three p-type ones between the two hybrids'.", "Se on Mg (4+), Se on Mg (3+), Se on Cd (4+) and Se on Cd (3+) are left out, since each doesn't hold that charge here, and takes electrons from the valence band or from distant atoms. Se on Mg (4−), Se on Mg (3−), Cd on Se (4−), Cd on Se (−) and Cd on Se (3−) are left out, since each doesn't hold that charge here, and gives electrons to the conduction band or to distant atoms. A hole or an electron in a wide orbital that is made of a band's own states is taken to move with that band's edge from r²SCAN to HSE06. The formation energies above include that change, which is 0.30 eV for the Cd vacancy (−, spin 1/2), 0.34 eV for Mg on Se (4−) and 0.34 eV for Mg on Se (3−, spin 1/2)."]}, "run_times": {"this_property": ["Our DFT code, r²SCAN single point, 2 runs (4 atoms): 3 s (96 k-points) and 7 s (360 k-points) on 4 vCPUs (Intel Xeon).", "Our DFT code, r²SCAN single point with band energies, 3 runs (4 atoms): from 4 s (96 k-points, bands at 3 k-points) to 7 s (96 k-points, bands at 78 k-points) on 4 vCPUs (Intel Xeon), summing to 16 s.", "Our DFT code, HSE06 single point (4 atoms, 108 k-points): 14 s on 16 vCPUs (Intel Xeon).", "Our DFT code, r²SCAN DFPT Γ-point phonons, permittivity and Born charges with their ground state (4 atoms, 150 k-points, 600-point k-mesh for the field's response in a reduced basis): 3.1 min on 4 vCPUs (Intel Xeon).", "pydefect, finite-size charge corrections, 88 runs: 2 to 3 s each on 4 vCPUs, summing to 3.0 min.", "Our DFT code, r²SCAN DFPT permittivity and Born charges with their ground state (4 atoms, 150 k-points, 600-point k-mesh for the field's response in a reduced basis): 76 s on 4 vCPUs (AMD EPYC).", "Our DFT code, RPA@r²SCAN dielectric matrix at one q-point with its ground state (4 atoms, 4 k-points, 975 empty bands, 150 eV screening cutoff): 10 s on 16 vCPUs (Intel Xeon).", "Our DFT code, DD-RSH-CAM single point (4 atoms, 108 k-points): 15 s on 16 vCPUs (AMD EPYC).", "Its runs, timed or not, include those on the perfect crystal, and any on an element, but not those behind its hull of competing phases."]}}